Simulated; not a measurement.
{"formula": "Zn4B6O13", "space_group": "I-43m", "property": "electronic permittivity and Born charges", "method": {"name": "HSE06 perturbation theory, with the ions held, on the structure from r²SCAN", "program": "dft", "known_error": "In our tests of HSE06 on 19 crystals without moments, the electronic permittivity was typically 2% from the measured one, and at worst 35% too low."}, "notes": ["The indices and the reflectance, at normal incidence, hold well below the gap and above the vibrations, and the polarisability is by Clausius and Mossotti's relation.", "Tensors have x along a and y in the plane of a and b, and a Born tensor is that of the atom at its site's listed position, with a row for each direction of the field. An element's sites are numbered in the structure's order.", "The structure's stability wasn't tested in HSE06.", "The remaining notes are on the crystal's structure and ground state.", "The gap in r²SCAN is typically 20 to 30% too narrow, by our tests."], "values": {"electronic_permittivity": 2.99, "refractive_index": 1.73, "principal_refractive_indices": [1.729, 1.729, 1.729], "birefringence": 0.0, "reflectance_below_the_gap": 0.071, "electronic_polarisability_Å3_per_formula_unit": 19.8, "electronic_permittivity_tensor": [[2.99, 0, 0], [0, 2.99, 0], [0, 0, 2.99]], "born_charges_e": [{"site": "Zn", "mean": 2.14, "tensor": [[2.14, 0.09, 0.09], [0.09, 2.14, 0.09], [0.09, 0.09, 2.14]]}, {"site": "B", "mean": 2.5, "tensor": [[2.58, 0, 0], [0, 2.45, -0.01], [0, 0.01, 2.45]]}, {"site": "O1", "mean": -1.88}, {"site": "O2", "mean": -1.8, "tensor": [[-1.82, 0.68, 0.08], [0.68, -1.82, 0.08], [0.03, 0.03, -1.76]]}]}, "measured": ["Measured: refractive index 1.7464 (at 589 nm)."], "structure": {"cell": {"a": 7.463}, "sites": [["Zn", "8c", 0.1527, 0.1527, 0.1527], ["B", "12d", 0.25, 0.5, 0], ["O", "2a", 0, 0, 0], ["O", "24g", 0.14, 0.14, 0.4151]], "relaxed_in": "r²SCAN", "starting_structure": "a measured one from the Crystallography Open Database"}, "ground_state": {"method": "r²SCAN", "program": "dft", "energy_above_hull_meV_per_atom": 0, "magnetic_order": "none"}, "run_times": {"this_property": ["HSE06 single point (23 atoms, 3×3×3 k-mesh): 17 s on 16 vCPUs (AMD EPYC).", "HSE06 DFPT permittivity and Born charges with their ground state (23 atoms, 3×3×3 k-mesh): 64 s on 16 vCPUs (AMD EPYC).", "Together these used 22 vCPU-minutes."]}}